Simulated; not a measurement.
{"formula": "Fe4PtAl5", "space_group": "P4/mmm", "property": "relaxed structure and formation energy", "method": {"name": "r²SCAN", "program": "dft", "known_error": "On magnetic metals in our tests, it missed measured formation enthalpies by 0.08 eV per atom and volumes by 2% on average. Its competing phases and elements may have used any of our builds. Put on one zero, their energies agreed within 0.13 meV per atom in nine of ten, but about one magnetic run in fifty ended in another state."}, "notes": ["A learned potential took the relaxation's first steps, and DFT finished it. No distortion of lower symmetry was looked for, except any that an order of spins or orbitals brings, so the crystal may be unstable against one.", "The values with spin–orbit coupling rest on a further run, with no atom moved and the spins started along c. All the others leave it out.", "The hull is built from a list of measured and predicted phases of these elements, in the same method. Most of those were relaxed by a learned potential and then loosely by DFT, which in a few left the potential's cell as it was.", "In our tests the cohesive energies of 22 transition metals missed by 0.4 eV per atom on average, and a compound carries its elements' errors in proportion.", "The states at the Fermi level are averaged over about 0.1 eV.", "A label such as Fe1 counts that element's sites, in the structure's order.", "The formation energy is relative to ferromagnetic bcc Fe, fcc Pt and fcc Al.", "Our list of phases has no other structure of this formula, so none was compared.", "r²SCAN puts the magnetic metals Cr, Fe and Co too low in energy beside many of their compounds, so one that has been made can seem unstable, most of all where that element is among its competing phases. In our tests, the formation energies of CoSb, Co₂P, Zr₂Co, HfCo₂, FeGe, FeSi and Cr₃Si lay about 0.1 to 0.2 eV per atom above measured ones, but those of Pt's alloys with Cr or Fe (CrPt₃, FePt, FePt₃ and Fe₃Pt) lay about as far below.", "r²SCAN can give a metal moments that are too large, or that the real one lacks, and can choose the wrong order."], "values": {"formation_energy_eV_per_atom": -0.365, "energy_above_hull_meV_per_atom": 91, "cohesive_energy_eV_per_atom": 4.59, "band_gap_eV": 0.0, "states_at_fermi_level_per_eV_per_atom": 0.46, "unenhanced_sommerfeld_coefficient_mJ_per_K2_per_mol_of_atoms": 1.07, "density_g_per_cm3": 7.24, "volume_Å3_per_atom": 12.69, "magnetic_order": "antiferromagnetic", "kind_of_order_is_decided_in_this_method": true, "net_moment_μB_per_formula_unit": 0.0, "formation_energy_with_spin_orbit_eV_per_atom": -0.358, "band_gap_with_spin_orbit_eV": 0.0, "states_at_fermi_level_with_spin_orbit_per_eV_per_atom": 0.46, "dimensions_of_bonding": 3, "is_polar": false, "nearest_neighbours_Å": {"Fe–Al": 2.5, "Pt–Al": 2.65}, "neighbours": {"Fe1": "8 Al (4 at 2.50 and 4 at 2.52 Å), 5 Fe (1 at 2.79 and 4 at 2.99 Å) and 1 Pt at 2.98 Å", "Fe2": "8 Al (4 at 2.50 and 4 at 2.57 Å) and 2 Fe at 2.68 and 2.79 Å", "Pt": "8 Al at 2.65 Å, 2 Fe at 2.98 Å and 4 Pt at 2.99 Å", "Al1": "8 Fe at 2.50 Å and 2 Al at 2.79 Å", "Al2": "4 Fe at 2.52 Å, 4 Pt at 2.65 Å and 5 Al (1 at 2.71 and 4 at 2.99 Å)", "Al3": "8 Fe (4 at 2.50 and 4 at 2.57 Å) and 2 Al at 2.71 and 2.79 Å"}, "lowest_mixture_of_other_formulas": [{"formula": "Fe2Al", "space_group": "P-3m1", "share_of_atoms": 0.42, "formation_energy_eV_per_atom": -0.227, "structure_is_from": "Alexandria"}, {"formula": "PtAl2", "space_group": "Fm-3m", "share_of_atoms": 0.3, "formation_energy_eV_per_atom": -0.966, "structure_is_from": "the Materials Project"}, {"formula": "Fe3Al4", "space_group": "C2/m", "share_of_atoms": 0.28, "formation_energy_eV_per_atom": -0.251, "structure_is_by_analogy": true}], "energy_above_that_mixture_meV_per_atom": 91}, "structure": {"cell": {"a": 2.988, "c": 14.219}, "sites": [["Fe", "2g", 0, 0, 0.2097], ["Fe", "2g", 0, 0, 0.4059], ["Pt", "1a", 0, 0, 0], ["Al", "1d", 0.5, 0.5, 0.5], ["Al", "2h", 0.5, 0.5, 0.1126], ["Al", "2h", 0.5, 0.5, 0.3035]], "relaxed_in": "r²SCAN", "before_relaxation": {"source": "a calculated one from the Alexandria database", "space_group": "P4/mmm", "cell": {"a": 2.918, "c": 14.514}, "sites": [["Fe", "2g", 0, 0, 0.2071], ["Fe", "2g", 0, 0, 0.4035], ["Pt", "1a", 0, 0, 0], ["Al", "1d", 0.5, 0.5, 0.5], ["Al", "2h", 0.5, 0.5, 0.1165], ["Al", "2h", 0.5, 0.5, 0.3042]]}}, "notes_on_the_results": {"notes": ["The relaxed crystal is itself among the listed phases, one from Alexandria."]}, "run_times": {"relaxation_and_ground_state": ["The learned potential PET-OMat, first guess at the structure, which DFT may not use (10 atoms): 10 s on 4 vCPUs (AMD EPYC).", "r²SCAN single point, 24 runs (10 atoms): from 9 s (507 k-points, light settings) to 36 s (507 k-points, spin-polarised, light settings) on 4 vCPUs (AMD EPYC), summing to 7.8 min.", "r²SCAN single point, 24 runs (spin-polarised): from 10 s (20 atoms, 196 k-points, light settings) to 1.7 min (20 atoms, 200 k-points, light settings) on 16 vCPUs, summing to 9.0 min.", "r²SCAN relaxation, 7 runs (spin-polarised): from 9 s (10 atoms, 288 k-points, 2 steps) to 26 s (20 atoms, 144 k-points, 8 steps) on 16 vCPUs (AMD EPYC), summing to 2.2 min.", "r²SCAN single point, 4 runs (20 atoms, spin-polarised, light settings): from 12 s to 15 s (both of those: 196 k-points) on 16 vCPUs (AMD EPYC), summing to 53 s.", "r²SCAN relaxation (20 atoms, 243 k-points, spin-polarised, 6 steps): 2.3 min on 16 vCPUs (AMD EPYC).", "r²SCAN single point with band energies (20 atoms, 392 k-points, bands at 103 k-points, spin-polarised): 27 s on 16 vCPUs (AMD EPYC).", "r²SCAN single point with density of states (20 atoms, 98 k-points, 784-point k-mesh for the density of states, spin-polarised): 21 s on 16 vCPUs (AMD EPYC).", "r²SCAN+SOC single point with density of states (20 atoms, 98 k-points, 784-point k-mesh for the density of states): 76 s on 16 vCPUs (AMD EPYC).", "Together these used 4.9 vCPU-hours."]}}